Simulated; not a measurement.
{"formula": "HfAu4", "space_group": "I4/m", "property": "Bader charges", "method": {"name": "r²SCAN, with Bader's analysis of the density", "program": "our DFT code", "known_error": "In our tests on over 100 crystals, our DFT code's and VASP's mean charges of an element differed by 0.01 e in the median, and by about 0.3 e at most, in perchlorates, where our DFT code's match a calculation with all the electrons."}, "notes": ["A Bader charge is not an oxidation state: in a salt it's usually smaller, and in an alloy it also counts how the atoms share the space.", "Our own script averages the atoms' charges, and gives any maximum of the density on a bond between two like atoms of a non-metal or metalloid to those atoms.", "Electrons between the atoms, as in an electride, count as an atom's unless the density has a maximum there.", "The values leave out spin–orbit coupling."], "caution": "The crystal's structure or ground state is in some doubt; see the notes after the results.", "values": {"mean_charges_e": {"Hf": 1.93, "Au": -0.48}, "mean_basin_volumes_Å3": {"Hf": 12.6, "Au": 19.1}}, "structure": {"cell": {"a": 6.647, "c": 4.034}, "sites": [["Hf", "2a", 0, 0, 0], ["Au", "8h", 0.2053, 0.3944, 0]], "relaxed_in": "r²SCAN", "starting_structure": "a calculated one, made by putting other elements into a structure from the Materials Project or the Crystallography Open Database and relaxing it with the learned potential PET-OMat"}, "ground_state": {"method": "r²SCAN", "program": "our DFT code", "energy_above_hull_meV_per_atom": 11, "magnetic_order": "none"}, "notes_on_the_results": {"notes": ["The remaining notes are on the crystal's structure and ground state.", "The crystal lies 11 meV per atom above another structure of this formula, one built by analogy with a form of ZrAu₄, in space group Pnma."]}, "run_times": {"this_property": ["Our DFT code, r²SCAN single point with Bader charges (5 atoms, 1,215 k-points): 21 s on 4 vCPUs (AMD EPYC)."]}}